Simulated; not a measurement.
{"formula": "CuNiO2", "space_group": "C2/m", "property": "electronic permittivity and Born charges", "method": {"name": "HSE06 perturbation theory, with the ions held, on the structure from r²SCAN+U (U = 2.4 eV on Ni), in its magnetic order", "program": "dft", "known_error": "In our tests of HSE06 on 15 magnetic insulators, beside four in which it gave no value or didn't finish, the electronic permittivity was typically 6% from the measured one, and no crystal's mean error was much over 10%, except in two compounds of Eu, whose values were 20 and 51% too high."}, "notes": ["The indices and the reflectance, at normal incidence, hold well below the gap and above the vibrations, and the polarisability is by Clausius and Mossotti's relation. A single permittivity is a mean over directions, and the single index and the reflectance follow from the mean electronic permittivity. The principal indices are listed lowest first, and the birefringence is their spread.", "Tensors have x along a and y in the plane of a and b, and a Born tensor is that of the atom at its site's listed position, with a row for each direction of the field.", "The structure's stability wasn't tested in HSE06.", "The remaining notes are on the crystal's structure and ground state.", "r²SCAN binds monovalent Cu in oxides too weakly against divalent Cu and the metal, by about 0.1 eV for each Cu atom in our test against measurement. So it makes Cu₂O unstable against CuO and Cu, though the real one is stable.", "r²SCAN+U can choose the wrong magnetic order, or give one to a crystal that really has none."], "caution": "Some of these results are doubtful; see the notes after them.", "structure": {"cell": {"a": 5.47, "b": 2.825, "c": 5.603, "beta": 117.26}, "sites": [["Cu", "2a", 0, 0, 0], ["Ni", "2c", 0, 0, 0.5], ["O", "4i", 0.4201, 0, 0.7312]], "relaxed_in": "r²SCAN+U (U = 2.4 eV on Ni)", "starting_structure": "a calculated one from the Materials Project"}, "values": {"electronic_permittivity": 5.46, "refractive_index": 2.34, "principal_refractive_indices": [2.1, 2.44, 2.451], "birefringence": 0.351, "reflectance_below_the_gap": 0.16, "electronic_polarisability_Å3_per_formula_unit": 5.49, "electronic_permittivity_tensor": [[4.52, 0, -0.39], [0, 6.01, 0], [-0.39, 0, 5.85]], "born_charges_e": [{"site": "Cu", "mean": 2.01, "tensor": [[1.23, 0, -0.14], [0, 2.56, 0], [-0.12, 0, 2.25]]}, {"site": "Ni", "mean": 2.17, "tensor": [[2.31, 0, -0.13], [0, 1.99, 0], [-0.13, 0, 2.22]]}, {"site": "O", "mean": -2.09, "tensor": [[-1.77, 0, 0.13], [0, -2.27, 0], [0.12, 0, -2.24]]}]}, "ground_state": {"method": "r²SCAN+U", "program": "dft", "energy_above_hull_meV_per_atom": 31, "magnetic_order": "antiferromagnetic"}, "notes_on_the_results": {"notes": ["Where the gap without exact exchange is narrow or closed, as it is here, HSE06's electronic permittivity can be far off.", "The remaining notes are on the crystal's structure and ground state.", "A non-collinear magnetic order, of which none was calculated, is likely to be lower.", "The crystal has moments on Cu, which has no U, and in our tests on such compounds the gap in r²SCAN+U was typically a third of HSE06's."]}, "run_times": {"this_property": ["HSE06 single point (8 atoms, 60 k-points, spin-polarised): 12 s on 16 vCPUs (AMD EPYC).", "HSE06 DFPT permittivity and Born charges with their ground state (8 atoms, 60 k-points, spin-polarised): 4.2 min on 16 vCPUs (AMD EPYC).", "Together these used 70 vCPU-minutes."]}}